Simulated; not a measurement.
{"formula": "LaAgOS", "space_group": "P4/nmm", "property": "Seebeck coefficient against doping and temperature", "of": {"carriers": "electrons"}, "method": {"name": "Boltzmann equation at a constant relaxation time, on r²SCAN's bands with spin–orbit coupling", "program": "The DFT code and BoltzTraP2 26.3.1", "known_error": "In our only tests with gaps over 1 eV in r²SCAN, on three oxides and TiCoSb, whose gaps reach 2.2 eV, it fell short of all 14 measured coefficients, typically by a third. Our checks add no k-points between the lines that a note describes, so a value can occasionally be off by several times what they show, above all where many bands cross near an edge, as in a supercell."}, "notes": ["Each mass is that of one parabolic band with as many electrons and the same conductivity or Seebeck coefficient.", "The values without an axis are for grains of all orientations side by side.", "While one sign of carrier conducts, the coefficient depends on how the relaxation time changes with energy, and not on its length. The second set of values has scattering in proportion to the density of states, which in doped crystals missed measurements by more, nearly always falling short, and sometimes had the wrong sign.", "The highest power factor is sought among the dopings of 10¹⁷ to 10²¹ per cm³ that give the coefficient the carriers' own sign, and leave the Fermi level within 0.5 eV of the gap.", "Doping only moves the Fermi level in the static crystal's bands, which is crude at 10²¹ per cm³. Phonon drag and polarons are left out, and whether the crystal can be so doped or so heated isn't calculated.", "The remaining notes are on the crystal's structure and ground state.", "r²SCAN puts Cu's and Ag's filled d levels too high, so such a compound's gap is typically 0.6 to 1.1 eV too narrow, and can close."], "caution": "Some of these results are doubtful; see the notes after them.", "values": {"net_doping_per_cm3": [1e+18, 1e+19, 1e+20, 1e+21], "seebeck_coefficient_microvolt_per_K": {"300 K": [-371, -184, -57, null], "600 K": [-465, -272, -109, null], "900 K": [-524, -328, -151, -36]}, "seebeck_coefficient_with_scattering_by_density_of_states_microvolt_per_K": {"300 K": [-319, -137, -22, null], "600 K": [-405, -212, -51, null], "900 K": [-457, -261, -83, 28]}, "seebeck_coefficient_by_axis_microvolt_per_K": {"a": {"300 K": [-372, -185, -59, null], "600 K": [-468, -274, -113, null], "900 K": [-530, -334, -159, -46]}, "c": {"300 K": [-369, -182, -52, null], "600 K": [-458, -264, -94, null], "900 K": [-506, -309, -124, 64]}}, "conductivity_over_relaxation_time_1e18_per_ohm_m_s": {"300 K": [0.068, 0.66, 5.4, null], "600 K": [0.06, 0.59, 5.0, null], "900 K": [0.051, 0.51, 4.4, 19]}, "conductivity_over_relaxation_time_by_axis_1e18_per_ohm_m_s": {"a": {"300 K": [0.074, 0.72, 6.0, null], "600 K": [0.066, 0.65, 5.6, null], "900 K": [0.058, 0.57, 5.0, 26]}, "c": {"300 K": [0.057, 0.55, 4.2, null], "600 K": [0.048, 0.47, 3.7, null], "900 K": [0.039, 0.38, 3.1, 5.2]}}, "undoped_seebeck_coefficient_microvolt_per_K": {"900 K": -420}, "undoped_seebeck_coefficient_with_scattering_by_density_of_states_microvolt_per_K": {"900 K": -930}, "undoped_seebeck_coefficient_by_axis_microvolt_per_K": {"a": {"900 K": -358}, "c": {"900 K": -637}}, "undoped_conductivity_over_relaxation_time_1e18_per_ohm_m_s": {"900 K": 0.0001}, "undoped_conductivity_over_relaxation_time_by_axis_1e18_per_ohm_m_s": {"a": {"900 K": 0.00012}, "c": {"900 K": 6.7e-05}}, "undoped_carriers_of_each_sign_per_cm3": {"900 K": 1400000000000000.0}, "fermi_level_above_the_conduction_band_bottom_eV": {"300 K": [-0.05, 0.03, 0.17, null], "600 K": [-0.15, -0.03, 0.16, null], "900 K": [-0.29, -0.1, 0.12, 0.49]}, "conductivity_mass_in_electron_masses": {"300 K": [0.41, 0.42, 0.52, null], "600 K": [0.47, 0.48, 0.57, null], "900 K": [0.55, 0.56, 0.65, 1.5]}, "seebeck_mass_in_electron_masses": {"300 K": [0.38, 0.39, 0.42, null], "600 K": [0.4, 0.41, 0.43, null], "900 K": [0.42, 0.42, 0.44, 0.4]}, "highest_power_factor_over_relaxation_time_1e10_W_per_m_K2_s": {"300 K": 2.4, "600 K": 6.2, "900 K": 9.9}, "doping_at_that_power_factor_per_cm3": {"300 K": 2e+19, "600 K": 5e+19, "900 K": 9e+19}, "seebeck_coefficient_at_that_power_factor_microvolt_per_K": {"300 K": -136, "600 K": -146, "900 K": -156}, "gap_of_these_bands_eV": 1.76}, "structure": {"origin_choice": 2, "cell": {"a": 4.069, "c": 9.1}, "sites": [["Ag", "2a", 0.75, 0.25, 0], ["La", "2c", 0.25, 0.25, 0.3646], ["O", "2b", 0.75, 0.25, 0.5], ["S", "2c", 0.25, 0.25, 0.8081]], "relaxed_in": "r²SCAN", "starting_structure": "a measured one from the Crystallography Open Database"}, "ground_state": {"method": "r²SCAN", "program": "dft", "energy_above_hull_meV_per_atom": 0, "magnetic_order": "none"}, "notes_on_the_results": {"notes": ["The bands have a gap of 1.76 eV, against a gap of 1.77 eV without spin–orbit coupling. r²SCAN puts empty f bands too low and filled ones too high, so these results would be unreliable if the narrow f bands of La lay near a band edge, which this calculation doesn't tell.", "Within 0.3 eV of their bottom, the conduction bands have minima at Γ (one valley).", "The sums count the calculated bands' states within 1.2 eV of the band edges, with BoltzTraP2's limit on the Fermi function's argument (fd._FD_XMAX) set to 60. For the second set, our script finds the mean squared velocity at each energy in bins of 0.005 meV, on up to eight randomly shifted k-meshes.", "BoltzTraP2 interpolated the bands from 422 k-points that symmetry leaves distinct, and misses further points near the edges by about 1 meV. The crystal's lattice planes lie up to 9.1 Å apart, so each k-point near a band edge was put on a line of 16 across the zone, at right angles to those planes. As a check, the sums were repeated with lines of half as many, and with a Fourier series that is smoother from one line to the next, each time with other random shifts. That changes the given tables of Seebeck coefficients and conductivities by 1% or less, with a coefficient's size taken as at least 86 μV/K and at most 500.", "The undoped values hang on the gap, and the coefficient above all on the assumption that electrons and holes have the same relaxation time. At 900 K they hold only for a perfect crystal, since a real one's defects can outnumber so few carriers. At 300 and 600 K so few carriers cross the gap that they aren't given.", "A null Seebeck coefficient at one doping is where the Fermi level would lie over 0.5 eV beyond the gap, which wasn't calculated."]}, "run_times": {"this_property": ["r²SCAN+SOC single point with band energies, 3 runs (8 atoms, 64 k-points): from 11 s (bands at 52 k-points) to 12 s (bands at 36 k-points) on 16 vCPUs (AMD EPYC), summing to 35 s.", "r²SCAN+SOC single point with band energies, 2 runs (8 atoms, 64 k-points, bands at 162 k-points): 2.2 to 3.5 min each on 4 vCPUs (Intel Xeon).", "BoltzTraP2, band interpolation and Boltzmann transport, 3 runs (8 atoms, 6 bands): from 9 s (229 irreducible k-points) to 10 s (422 irreducible k-points) on 4 vCPUs (AMD EPYC), summing to 29 s.", "BoltzTraP2, band interpolation and search for valleys (8 atoms, 6 bands, 104 irreducible k-points): 3 s on 4 vCPUs (Intel Xeon).", "Together these used 35 vCPU-minutes."]}}